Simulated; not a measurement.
{"formula": "Sr2InIrO6", "space_group": "P2_1/c", "property": "Mössbauer parameters", "of": {"nucleus": "193Ir"}, "method": {"name": "r²SCAN", "program": "dft", "known_error": "These runs use the DFT code's usual PAW data, as the ground state did."}, "notes": ["The hyperfine field rests on the calculated magnetic order, leaves out its orbital and dipolar parts, which can be as large, and isn't given as a value. It has hardly been tested at this nucleus, and may be several times off.", "Spin–orbit coupling is left out, which can move the gradients at and beside In and Ir. In our tests it moved some heavy elements' by next to nothing, and Bi's in Bi₂Se₃ by over half.", "The gradients are those of the magnetic state, whose order, uneven filling of the orbitals or slight distortion can give a site a gradient or an asymmetry that the structure's symmetry forbids.", "The gradient at Ir depends on how its open d shell is filled, which spin–orbit coupling, left out here, can change. In our tests on four salts of Fe with nearly degenerate d orbitals, the splittings were mostly 1.6 to 3 times too large.", "A range runs over a site's atoms, which the magnetic state makes differ.", "The remaining notes are on the crystal's structure and ground state.", "The magnetic orders were compared without spin–orbit coupling, which is strong on Ir, and can change which is lowest.", "r²SCAN can choose the wrong magnetic order, or give one to a crystal that really has none."], "caution": "The crystal's structure or ground state is in some doubt; see the notes after the results.", "values": {"sites": {"Ir": {"isomer_shift_mm_per_s": {"from": -0.23, "to": -0.19}, "quadrupole_splitting_mm_per_s": {"from": 3.69, "to": 3.89}, "Vzz_1e21_V_per_m2": {"from": 23.9, "to": 25.1}, "asymmetry": {"from": 0.05, "to": 0.18}, "Vzz_axis": "towards a neighbouring O", "contact_hyperfine_field_T": null}}}, "structure": {"cell": {"a": 5.687, "b": 5.718, "c": 9.832, "beta": 124.75}, "sites": [["Sr", "4e", 0.2568, 0.033, 0.751], ["In", "2a", 0, 0, 0], ["Ir", "2d", 0.5, 0, 0.5], ["O", "4e", 0.1863, 0.0202, 0.2589], ["O", "4e", 0.2673, 0.702, 0.0343], ["O", "4e", 0.3369, 0.2233, 0.0429]], "relaxed_in": "r²SCAN", "starting_structure": "a calculated one from the Alexandria database"}, "ground_state": {"method": "r²SCAN", "program": "dft", "energy_above_hull_meV_per_atom": 4, "magnetic_order": "antiferromagnetic"}, "notes_on_the_results": {"notes": ["The parameters are for atoms at rest. Velocities are for the γ ray of 73 keV. The splitting has the sign of eQVzz, for the ground level's tabulated quadrupole moment Q of +751 mb (Stone, IAEA, INDC(NDS)-0833, 2021).", "At Ir the calculation gives a contact hyperfine field of size 65.0 T.", "By Löwdin's projections in the DFT code, Ir's d orbitals hold 6.74 electrons, and dxy + dx²−y² − (dxz + dyz)/2 − dz² is +0.49, with z along the axis of Vzz. These counts move charge from anions to cations, so they compare only between sites with like neighbours, and to about 0.03 electron. A positive imbalance makes Vzz more positive, but uneven p orbitals, which aren't counted, often outweigh it.", "The isomer shift is against Ir metal, from the density at the nucleus by a straight line that is fitted to the measured shifts of 7 sites. So few sites make the known error itself unsure, and five of them are complex ions, which we calculated in salts of our own choice.", "The remaining notes are on the crystal's structure and ground state.", "The ground state's band edges weren't searched for again with spin–orbit coupling, so its gap with that may be too wide.", "Without a U, the gap in r²SCAN of a compound with moments on an open d shell can be several times too narrow.", "By the formula's charges, its Ir has four 5d electrons, and in an octahedron spin–orbit coupling usually leaves such an ion with no moment (J = 0). So the real crystal may well have no moments on Ir, and no order of them. In our tests K₂OsBr₆ and Ba₂YIrO₆ kept their moments even with the coupling, though both are really non-magnetic (Warzanowski et al., doi:10.1103/PhysRevB.108.125120, 2023; and Hammerath et al., arXiv:1707.06027, 2017)."]}, "run_times": {"this_property": ["r²SCAN single point with electric field gradients (40 atoms, 180 k-points, spin-polarised): 4.9 min on 16 vCPUs (Intel Xeon).", "r²SCAN single point (40 atoms, 180 k-points, spin-polarised): 3.6 min on 16 vCPUs (Intel Xeon).", "Together these used 2.3 vCPU-hours."]}}